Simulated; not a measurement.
{"formula": "Ti5Sb", "space_group": "P-62m", "property": "orbital make-up of the electronic states", "method": {"name": "r²SCAN, with Löwdin's projections of the states", "program": "our DFT code", "known_error": "In our tests on 61 crystals, our DFT code and VASP agreed within 0.05 eV on a centre and 1 point on a share nine times in ten, but another choice of orbitals often changes a share by 10 to 60% of itself, and typically moves a centre by 0.1 eV, or by 0.3 for an early metal's d and 0.7 for a metal's p."}, "notes": ["Our DFT code projects the states on free atoms' orbitals, made orthogonal by Löwdin's method, and our own script averages over energy, so counts and shares are approximate.", "A shell's centre is the mean energy of the middle 80% of its filled states, over all its element's atoms, and its marks are the means around their 10% and 90% points. Its count includes its share of the bonds, so a formally empty shell has one too.", "Energies are from the Fermi level, and states are counted down to −17 eV. A shell may have gaps between its marks, so its centre is a mean and needn't be a level. Weight in a distant band can pull a mark far out, and the centre too.", "Densities of states are of both spins, and are converged to about 5%, except beside narrow peaks and in dips. Those at the Fermi level are averaged over about 0.1 eV, so beside a steep edge they take in its tail.", "The rest of the states lies in shells that aren't named, such as most elements' outer s, or in no orbital, as between the atoms. Most metals' empty p shells aren't projected on, so their neighbours' counts and shares take in part of that weight.", "These states are calculated without spin–orbit coupling, which would split Sb 5p."], "caution": "The crystal's structure or ground state is in some doubt; see the notes after the results.", "values": {"filled_shells": {"Ti 3d": {"electrons_per_atom": 3.0, "centre_eV": -1.36, "lower_mark_eV": -3.5, "upper_mark_eV": -0.3}, "Sb 5s": {"electrons_per_atom": 1.5, "centre_eV": -10.84, "lower_mark_eV": -11.1, "upper_mark_eV": -8.0}, "Sb 5p": {"electrons_per_atom": 3.8, "centre_eV": -4.37, "lower_mark_eV": -5.6, "upper_mark_eV": -2.0}}, "states_at_the_fermi_level_per_eV_per_atom": 1.0, "mean_states_per_eV_per_atom_in_ranges_from_the_fermi_level": {"−1.5 to 0 eV": 1.16, "−0.3 to 0 eV": 1.11, "0 to 0.3 eV": 1.1, "0 to 1.5 eV": 1.47}, "shares_at_the_fermi_level_percent": {"Ti 3d": 88, "Sb 5p": 3, "the rest": 8}, "states_at_the_fermi_level_per_eV_per_atom_of_its_element": {"Ti 3d": 1.06, "Sb 5s": 0.018, "Sb 5p": 0.18}}, "structure": {"cell": {"a": 5.07, "c": 4.773}, "sites": [["Ti", "2c", "1/3", "2/3", 0], ["Ti", "3g", 0.3192, 0, 0.5], ["Sb", "1a", 0, 0, 0]], "relaxed_in": "r²SCAN", "starting_structure": "a calculated one from the Open Quantum Materials Database"}, "ground_state": {"method": "r²SCAN", "program": "our DFT code", "energy_above_hull_meV_per_atom": 92, "magnetic_order": "ferrimagnetic"}, "notes_on_the_results": {"notes": ["Within 1.5 eV of the Fermi level the density of states, per eV and atom and averaged over about 0.1 eV, is highest (1.90) at +0.75 eV. It stays above half of that from −0.33 to +1.48 eV. Within 1.5 eV of the Fermi level it is lowest (0.45) at −0.55 eV.", "The remaining notes are on the crystal's structure and ground state.", "Another structure of this formula, one from Alexandria in space group Cmmm, lies 65 meV per atom below the crystal.", "DFT often gives a metal weak moments that the real one lacks, so this one's may not be real."]}, "run_times": {"this_property": ["Our DFT code, r²SCAN single point with density of states (6 atoms, 8×8×8 k-mesh, 3,150-point k-mesh for the density of states, spin-polarised): 40 s on 16 vCPUs (Intel Xeon)."]}}